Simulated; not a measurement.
{"formula": "BaMgZn2Ga2", "space_group": "P-3m1", "property": "electric field gradients and quadrupole couplings", "method": {"name": "r²SCAN", "program": "dft", "known_error": "In our tests on 74 crystals, 83 quadrupole couplings of various elements lay typically 10% from the measured ones, and within 25% four times in five, though small ones can be far off."}, "notes": ["The gradients are for atoms at rest. Vzz is the tensor's principal value of largest size. A coupling is the size of eQVzz/h, for the isotope's tabulated quadrupole moment Q (Stone, IAEA, INDC(NDS)-0833, 2021)."], "caution": "Some of these results are doubtful; see the notes after them.", "structure": {"cell": {"a": 4.404, "c": 7.901}, "sites": [["Ba", "1a", 0, 0, 0], ["Mg", "1b", 0, 0, 0.5], ["Zn", "2d", "1/3", "2/3", 0.3226], ["Ga", "2d", "1/3", "2/3", 0.6979]], "relaxed_in": "r²SCAN", "starting_structure": "a calculated one from the Alexandria database"}, "values": {"sites": {"Ba": {"Vzz_1e21_V_per_m2": -4.38, "asymmetry": 0.0, "isotope": "137Ba", "quadrupole_coupling_size_MHz": 25.0, "highest_NQR_line_MHz": 12.5}, "Mg": {"Vzz_1e21_V_per_m2": 0.1, "asymmetry": 0.0, "isotope": "25Mg", "quadrupole_coupling_size_MHz": 0.47, "highest_NQR_line_MHz": 0.141}, "Zn": {"Vzz_1e21_V_per_m2": 4.42, "asymmetry": 0.0, "isotope": "67Zn", "quadrupole_coupling_size_MHz": 13.0, "highest_NQR_line_MHz": 3.91}, "Ga": {"Vzz_1e21_V_per_m2": 6.54, "asymmetry": 0.0, "Vzz_axis": "along c", "isotope": "69Ga", "quadrupole_coupling_size_MHz": 27.0, "highest_NQR_line_MHz": 13.5}}}, "ground_state": {"method": "r²SCAN", "program": "dft", "energy_above_hull_meV_per_atom": 28, "magnetic_order": "none"}, "notes_on_the_results": {"notes": ["By Löwdin's projections, Ga's p orbital along the axis of Vzz holds 0.94 electrons, and the two across it 1.09 each on average. These counts move charge from anions to cations, so they compare only between sites with like neighbours, and to about 0.03 electron. In our tests an imbalance of under 0.2 electron followed the gradient poorly.", "At Ba, Mg and Zn, a coarser mesh of k-points may change the gradient by up to a quarter, or by 0.04 × 10²¹ V/m² where it is small."]}, "run_times": {"this_property": ["r²SCAN single point with electric field gradients (6 atoms, 3,600 k-points): 17 s on 16 vCPUs (AMD EPYC).", "r²SCAN single point with electric field gradients (6 atoms, 1,800 k-points): 26 s on 4 vCPUs (AMD EPYC).", "r²SCAN single point (6 atoms, 847 k-points): 17 s on 4 vCPUs (AMD EPYC).", "Together these used 7.4 vCPU-minutes."]}}